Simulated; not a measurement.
{"formula": "Rb3Mg2SnF9", "space_group": "P-3m1", "property": "Mössbauer parameters", "of": {"nucleus": "119Sn"}, "method": {"name": "r²SCAN", "program": "dft", "known_error": "In our tests its isomer shifts missed 27 measured ones by 0.12 mm/s on average, and its splittings were typically a quarter off, and too large for tin(II)."}, "notes": ["The parameters are for atoms at rest. Velocities are for the γ ray of 23.87 keV. The splitting has the sign of eQVzz, for the excited level's tabulated quadrupole moment Q of −132 mb (Stone, IAEA, INDC(NDS)-0833, 2021).", "The isomer shift is against CaSnO₃ or SnO₂, from the density at the nucleus by a straight line that is fitted to the measured shifts of 27 sites. How well it ranks similar crystals hasn't been tested.", "Spin–orbit coupling is left out, which can move the gradients at and beside Sn. In our tests it moved some heavy elements' by next to nothing, and Bi's in Bi₂Se₃ by over half.", "The remaining notes are on the crystal's structure and ground state.", "The gap of a halide in r²SCAN is typically 25 to 35% too narrow, by our tests.", "With spin–orbit coupling a gap in r²SCAN is usually too narrow, so it needn't be nearer the real one than the gap without."], "structure": {"cell": {"a": 5.977, "c": 7.47}, "sites": [["Rb", "1a", 0, 0, 0], ["Rb", "2d", "1/3", "2/3", 0.3269], ["Mg", "2d", "1/3", "2/3", 0.8531], ["Sn", "1b", 0, 0, 0.5], ["F", "3e", 0.5, 0, 0], ["F", "6i", 0.1793, 0.8207, 0.6934]], "relaxed_in": "r²SCAN", "starting_structure": "a calculated one from the Alexandria database"}, "values": {"sites": {"Sn": {"isomer_shift_mm_per_s": 4.56, "quadrupole_splitting_mm_per_s": 0.17, "Vzz_1e21_V_per_m2": -2.1, "asymmetry": 0, "Vzz_axis": "along c"}}}, "ground_state": {"method": "r²SCAN", "program": "dft", "energy_above_hull_meV_per_atom": 59, "magnetic_order": "none"}, "notes_on_the_results": {"notes": ["By Löwdin's projections, Sn's valence shell holds 1.85 s and 1.01 p electrons, of which the p orbital along the axis of Vzz holds 0.35 electrons, and the two across it 0.33 each on average. These counts move charge from anions to cations, so they compare only between sites with like neighbours, and to about 0.03 electron. In our tests an imbalance of under 0.2 electron followed the gradient poorly. In a few test crystals an s electron was worth about +3.6 mm/s of shift, and a p electron −0.4."]}, "run_times": {"this_property": ["r²SCAN single point with electric field gradients (15 atoms, 240 k-points): 19 s on 4 vCPUs (Intel Xeon).", "r²SCAN single point (15 atoms, 240 k-points): 19 s on 4 vCPUs (Intel Xeon).", "Together these used 2.5 vCPU-minutes."]}}